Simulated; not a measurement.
{"property": "core-level binding energies and their shifts (XPS)", "surface": "bare Mo(110)", "species": "What this step leaves on the surface.", "step": "Dissociative adsorption, on bare Mo(110): Ru(dmbd)(CO)₃ dissociates at its bond to CO", "equation": "Ru(dmbd)(CO)₃ → Ru(dmbd)(CO)₂* + CO*", "notation": "A star marks what is bound to the surface. dmbd is 2,3-dimethylbutadiene and CO is carbonyl.", "molecules": ["Ru(dmbd)(CO)₃, tricarbonyl(2,3-dimethylbutadiene)ruthenium"], "structure_from": "r²SCAN+rVV10 in our DFT code relaxed it, after a search with a learned potential. In that functional the step's energy is -5.93 eV, where a negative one is downhill. That doesn't show that the step occurs, and the product may have lower forms.", "series": ["Core levels after a step on several surfaces: Ru(dmbd)(CO)₃ dissociates at its bond to CO, changing the surface"], "slab": "The slab was cut from the bulk crystal, with 4 atomic layers. The lowest 2 are held at the bulk's places. Here its cell has 64 Mo, Ru, 9 C, 10 H and 3 O in all, on 1.12 nm², which makes 0.89 of the added species per nm².", "definition": "A binding energy is the energy that takes one electron out of that atom's core shell, with the other electrons relaxed and the nuclei held, as in the main line of an X-ray photoelectron spectrum (XPS). It counts from the Fermi level. For a shift from a gas, the clean face's work function is added. A shift is this line less the other, so that a positive one is a higher binding energy. Its initial-state part is the change in the depth of the shell's Kohn–Sham level without a hole, and its final-state part is the rest, which is negative where the hole is better screened. Satellites, multiplets and vibrations are left out.", "method": "Plane-wave PAW DFT in VASP 6.6.1, in r²SCAN, RPBE and PBEsol, all on that one structure, with a cutoff of 450 eV, real-space projectors, Gaussian smearing of 0.15 eV, a Γ-centred 3×3 mesh, and the Coulomb kernel cut off across the vacuum. The PAW files are Mo_sv, Ru, C, H and O. Each energy is the difference of two self-consistent total energies, with and without the hole (ΔSCF). The hole is spherical and has no spin, and the rest of the core is frozen. The runs have no spin. The electron goes to the Fermi level. Our own classical correction, for a charge and its mirror image with the calculated dipole, takes out the repulsion of the hole's periodic images. Charges are Bader's, from critic2, and count the hole's own. They're only a rough guide to a shift, since a hole makes its atom's basin swell, and the border between two atoms of one element moves easily. So a species' gain of Bader electrons overstates what the hole draws from the slab, most of all where its atom is bonded to the surface. A bond here is a distance within about 0.4 Å of the sum of two covalent radii.", "scale": "The calculation gives only differences, so each functional is made to match one measured line of each element, which no shift depends on: Ru 3d5/2 at 280 eV from the Fermi level in ruthenium (as given by the X-Ray Data Booklet); O 1s at 539.9 eV in H2O gas (as given by Ozaki et al., 2016); C 1s at 290.84 eV in CH4 gas (as given by Wang and Chong, 2025); Mo 3d5/2 at 227.9 eV from the Fermi level in molybdenum (as given by the X-Ray Data Booklet).", "known_errors": "Our lab check was on faces of metals, clean and with atoms or small molecules. r²SCAN missed 19 measured shifts of the substrate's own top atoms by 0.07 eV on average, or 20% of their mean size (RPBE by 0.06 eV and PBEsol by 0.06 eV), and by 0.1 at most, and had the right sign in 15 of the 15 of 0.2 eV or more. It missed 34 binding energies by 0.20 eV on average, or 0.05% (RPBE by 0.26 eV and PBEsol by 0.27 eV), and by 0.7 at most. In a change of those from one species or surface to another it missed by 0.29 eV, or 23% of the changes' mean size. That met our own marks. It had no case like this one, with such a species on this sort of substrate, so these values' errors may be larger. A transition metal's own line in a compound is less sure: r²SCAN missed 6 measured shifts of Ti, Cr, Fe and Co between gases by 0.45 eV on average, or 18% (HSE06 by 0.30 eV). The scale of Ru is set in a metallic crystal, and carries over to other materials less well. On such scales r²SCAN's binding energies of gases were off from measurements by -0.1 to +0.1 eV for Sn, -1.2 to -0.3 eV for Ti, -1.1 to -0.3 eV for Cr, +0.3 to +0.4 eV for Fe and +0.2 to +0.9 eV for Co (at most 0.3%), and no other element was tested. A distance between such a line and another element's has that error too, and shifts between like compounds should be surer. On the molecules by which we chose the PAW files, r²SCAN's shifts differed on average from those of all-electron PySCF, whose whole core relaxes, by 0.34 eV for Ru (5%; 3 molecules; 0.07 eV in the final-state part alone), 0.03 eV for O (2%; 8 molecules; 0.05 eV in the final-state part alone), 0.05 eV for C (1%; 10 molecules; 0.03 eV in the final-state part alone) and 0.17 eV for Mo (3%; 4 molecules; 0.04 eV in the final-state part alone). In tests on Al, Cu or Ru, a line moved by 0.02 eV on average and 0.07 at most with the holes twice as far apart, at the same coverage (6 holes, in PBEsol); by 0.01 eV on average and 0.02 at most with a finer k-mesh (6 holes, in PBEsol); by 0.04 eV on average and 0.14 at most with a cutoff of 600 eV and exact projectors (6 holes, in r²SCAN). At the top of a tall species the holes' distance moved one by 0.11 eV. No thicker slab of a metal was tested. No shift of a surface species from a free molecule was checked against measurements, and such a one also has the error of the face's vacuum level. The lines are for this coverage, and include the field of the species in the other cells. In three PBEsol tests outside metals, a quarter of the coverage moved a line by 0.14 to 0.37 eV, or 14 to 27% of the species' change to the vacuum level. A line also depends on its structure: bonds 0.02 Å shorter moved one molecule's Hf 4f by 0.22 eV.", "not_calculated": "The lines of 1 further sort of atom in or beside the species.", "substrate": {"about": "Its own lines are of a hole in a supercell of 64 atoms of the bulk crystal, at the slab's calculated lattice. The scales' crystals have lattices of their own, so even a pure metal's line can differ a little from the one that sets its scale.", "binding_energy_eV": {"Mo 3d5/2": {"r²SCAN": 227.9, "RPBE": 227.9, "PBEsol": 227.9}}, "clean_face's_work_function_eV": {"r²SCAN": 4.63, "RPBE": 4.45, "PBEsol": 4.74}, "work_function_with_the_species_in_r²SCAN_eV": 4.13}, "lines": [{"line": "Ru 3d5/2", "atom": "Ru1", "which_is": "Ru in C8H10O2Ru, bonded to 6 C, and to 3 Mo of the surface", "atoms_like_it_with_itself": 1, "bond_lengths_ang": {"C": [2.02, 2.03, 2.17, 2.2, 2.23, 2.24], "surface Mo": [2.67, 2.7, 2.71]}, "height_over_the_clean_face's_outermost_heavy_atom_ang": 2.1, "binding_energy_eV": {"r²SCAN": 280.27, "RPBE": 280.25, "PBEsol": 280.19}, "shifts": [{"from": "free Ru(dmbd)(CO)3's Ru bonded to 7 C", "eV": {"r²SCAN": -2.5, "RPBE": -2.52, "PBEsol": -2.29}, "initial-state_part_in_r²SCAN_eV": 0.08, "final-state_part_in_r²SCAN_eV": -2.58}], "in_r²SCAN": {"bader_charge_without_and_with_the_hole_e": [0.33, -0.01], "species'_gain_of_bader_electrons_with_the_hole": 1.0, "correction_for_the_hole's_images_already_included_eV": 0.0}}, {"line": "O 1s", "atom": "O2", "which_is": "O in C8H10O2Ru, bonded to C, and to 2 Mo of the surface", "atoms_like_it_with_itself": 2, "bond_lengths_ang": {"C": [1.34], "surface Mo": [2.17, 2.32]}, "height_over_the_clean_face's_outermost_heavy_atom_ang": 1.8, "binding_energy_eV": {"r²SCAN": 531.25, "RPBE": 531.29, "PBEsol": 531.48}, "shifts": [{"from": "free Ru(dmbd)(CO)3's O bonded to C", "eV": {"r²SCAN": -3.28, "RPBE": -3.25, "PBEsol": -2.96}, "initial-state_part_in_r²SCAN_eV": -0.2, "final-state_part_in_r²SCAN_eV": -3.08}], "in_r²SCAN": {"bader_charge_without_and_with_the_hole_e": [-1.17, -0.77], "species'_gain_of_bader_electrons_with_the_hole": 0.8, "range_of_the_like_atoms'_initial-state_shifts_from_this_one_eV": [0.0, 0.06], "correction_for_the_hole's_images_already_included_eV": 0.0}}, {"line": "C 1s", "atom": "C3", "which_is": "C in CO, bonded to O, and to 3 Mo of the surface", "atoms_like_it_with_itself": 1, "bond_lengths_ang": {"O": [1.28], "surface Mo": [1.97, 2.24, 2.36]}, "height_over_the_clean_face's_outermost_heavy_atom_ang": 1.4, "binding_energy_eV": {"r²SCAN": 284.45, "RPBE": 284.49, "PBEsol": 284.72}, "shifts": [{"from": "free Ru(dmbd)(CO)3's C bonded to O and Ru", "eV": {"r²SCAN": -3.93, "RPBE": -3.77, "PBEsol": -3.54}, "initial-state_part_in_r²SCAN_eV": -0.42, "final-state_part_in_r²SCAN_eV": -3.51}], "in_r²SCAN": {"bader_charge_without_and_with_the_hole_e": [0.01, -0.57], "species'_gain_of_bader_electrons_with_the_hole": 1.11, "correction_for_the_hole's_images_already_included_eV": 0.0}}, {"line": "C 1s", "atom": "C4", "which_is": "C in C8H10O2Ru, bonded to O and Ru, and to 3 Mo of the surface", "atoms_like_it_with_itself": 2, "bond_lengths_ang": {"O": [1.34], "Ru": [2.03], "surface Mo": [2.17, 2.17, 2.31]}, "height_over_the_clean_face's_outermost_heavy_atom_ang": 1.4, "binding_energy_eV": {"r²SCAN": 284.53, "RPBE": 284.6, "PBEsol": 284.82}, "shifts": [{"from": "free Ru(dmbd)(CO)3's C bonded to O and Ru", "eV": {"r²SCAN": -3.85, "RPBE": -3.65, "PBEsol": -3.44}, "initial-state_part_in_r²SCAN_eV": -0.33, "final-state_part_in_r²SCAN_eV": -3.52}], "in_r²SCAN": {"bader_charge_without_and_with_the_hole_e": [-0.08, -0.63], "species'_gain_of_bader_electrons_with_the_hole": 1.06, "range_of_the_like_atoms'_initial-state_shifts_from_this_one_eV": [0.0, 0.16], "correction_for_the_hole's_images_already_included_eV": 0.0}}, {"line": "C 1s", "atom": "C5", "which_is": "C in C8H10O2Ru, bonded to 2 H, C and Ru", "atoms_like_it_with_itself": 2, "bond_lengths_ang": {"H": [1.08, 1.08], "C": [1.43], "Ru": [2.17]}, "height_over_the_clean_face's_outermost_heavy_atom_ang": 4.0, "binding_energy_eV": {"r²SCAN": 283.58, "RPBE": 283.65, "PBEsol": 283.73}, "shifts": [{"from": "free Ru(dmbd)(CO)3's C bonded to 2 H, C and Ru", "eV": {"r²SCAN": -1.61, "RPBE": -1.66, "PBEsol": -1.49}, "initial-state_part_in_r²SCAN_eV": 0.44, "final-state_part_in_r²SCAN_eV": -2.05}], "in_r²SCAN": {"bader_charge_without_and_with_the_hole_e": [-0.14, -1.18], "species'_gain_of_bader_electrons_with_the_hole": 0.9, "range_of_the_like_atoms'_initial-state_shifts_from_this_one_eV": [0.0, 0.1], "correction_for_the_hole's_images_already_included_eV": -0.04}}, {"line": "C 1s", "atom": "C6", "which_is": "C in C8H10O2Ru, bonded to 3 C and Ru", "atoms_like_it_with_itself": 2, "bond_lengths_ang": {"C": [1.43, 1.43, 1.5], "Ru": [2.2]}, "height_over_the_clean_face's_outermost_heavy_atom_ang": 4.1, "doubt": "The hole draws much of an electron from the slab, although it lies over 4 Å above the surface. That state may be weak in a spectrum, whose main line would then lie higher.", "binding_energy_eV": {"r²SCAN": 284.65, "RPBE": 284.66, "PBEsol": 284.78}, "shifts": [{"from": "free Ru(dmbd)(CO)3's C bonded to 3 C and Ru", "eV": {"r²SCAN": -1.73, "RPBE": -1.79, "PBEsol": -1.63}, "initial-state_part_in_r²SCAN_eV": 0.3, "final-state_part_in_r²SCAN_eV": -2.03}], "in_r²SCAN": {"bader_charge_without_and_with_the_hole_e": [-0.11, -1.19], "species'_gain_of_bader_electrons_with_the_hole": 0.86, "range_of_the_like_atoms'_initial-state_shifts_from_this_one_eV": [0.0, 0.09], "correction_for_the_hole's_images_already_included_eV": -0.03}}, {"line": "C 1s", "atom": "C7", "which_is": "C in C8H10O2Ru, bonded to 3 H and C", "atoms_like_it_with_itself": 2, "bond_lengths_ang": {"H": [1.09, 1.09, 1.09], "C": [1.5]}, "height_over_the_clean_face's_outermost_heavy_atom_ang": 4.3, "doubt": "The hole draws much of an electron from the slab, although it lies over 4 Å above the surface. That state may be weak in a spectrum, whose main line would then lie higher.", "binding_energy_eV": {"r²SCAN": 284.85, "RPBE": 284.89, "PBEsol": 284.82}, "shifts": [{"from": "free Ru(dmbd)(CO)3's C bonded to 3 H and C", "eV": {"r²SCAN": -1.44, "RPBE": -1.49, "PBEsol": -1.35}, "initial-state_part_in_r²SCAN_eV": 0.15, "final-state_part_in_r²SCAN_eV": -1.59}], "in_r²SCAN": {"bader_charge_without_and_with_the_hole_e": [0.02, -1.12], "species'_gain_of_bader_electrons_with_the_hole": 0.75, "range_of_the_like_atoms'_initial-state_shifts_from_this_one_eV": [0.0, 0.1], "correction_for_the_hole's_images_already_included_eV": -0.12}}, {"line": "O 1s", "atom": "O8", "which_is": "O in CO, bonded to C, and to 2 Mo of the surface", "atoms_like_it_with_itself": 1, "bond_lengths_ang": {"C": [1.28], "surface Mo": [2.3, 2.32]}, "height_over_the_clean_face's_outermost_heavy_atom_ang": 1.9, "binding_energy_eV": {"r²SCAN": 531.59, "RPBE": 531.62, "PBEsol": 531.79}, "shifts": [{"from": "free Ru(dmbd)(CO)3's O bonded to C", "eV": {"r²SCAN": -2.94, "RPBE": -2.92, "PBEsol": -2.65}, "initial-state_part_in_r²SCAN_eV": 0.2, "final-state_part_in_r²SCAN_eV": -3.14}], "in_r²SCAN": {"bader_charge_without_and_with_the_hole_e": [-1.2, -0.79], "species'_gain_of_bader_electrons_with_the_hole": 0.87, "correction_for_the_hole's_images_already_included_eV": 0.0}}, {"line": "Mo 3d5/2", "atom": "Mo9", "which_is": "surface Mo bonded to 10 Mo, and to 2 C and Ru of the species", "atoms_like_it_with_itself": 1, "bond_lengths_ang": {"Mo": "2.62 to 3.20", "species C": [2.17, 2.18], "species Ru": [2.71]}, "height_over_the_clean_face's_outermost_heavy_atom_ang": -0.1, "binding_energy_eV": {"r²SCAN": 227.45, "RPBE": 227.47, "PBEsol": 227.46}, "shifts": [{"from": "the substrate's own line", "eV": {"r²SCAN": -0.44, "RPBE": -0.43, "PBEsol": -0.44}, "initial-state_part_in_r²SCAN_eV": -0.42, "final-state_part_in_r²SCAN_eV": -0.02}], "in_r²SCAN": {"bader_charge_without_and_with_the_hole_e": [0.35, -0.12], "correction_for_the_hole's_images_already_included_eV": 0.0}}, {"line": "Mo 3d5/2", "atom": "Mo10", "which_is": "surface Mo bonded to 10 Mo, and to C and Ru of the species", "atoms_like_it_with_itself": 2, "bond_lengths_ang": {"Mo": "2.67 to 3.29", "species C": [2.29], "species Ru": [2.67]}, "height_over_the_clean_face's_outermost_heavy_atom_ang": 0.1, "binding_energy_eV": {"r²SCAN": 227.89, "RPBE": 227.87, "PBEsol": 227.87}, "shifts": [{"from": "the substrate's own line", "eV": {"r²SCAN": 0.0, "RPBE": -0.03, "PBEsol": -0.03}, "initial-state_part_in_r²SCAN_eV": 0.07, "final-state_part_in_r²SCAN_eV": -0.07}], "in_r²SCAN": {"bader_charge_without_and_with_the_hole_e": [0.27, -0.2], "correction_for_the_hole's_images_already_included_eV": 0.0}}, {"line": "Mo 3d5/2", "atom": "Mo11", "which_is": "surface Mo bonded to 10 Mo, and to O and C of the species", "atoms_like_it_with_itself": 4, "bond_lengths_ang": {"Mo": "2.67 to 3.15", "species O": [2.18], "species C": [2.2]}, "height_over_the_clean_face's_outermost_heavy_atom_ang": 0.0, "binding_energy_eV": {"r²SCAN": 227.89, "RPBE": 227.87, "PBEsol": 227.87}, "shifts": [{"from": "the substrate's own line", "eV": {"r²SCAN": -0.01, "RPBE": -0.03, "PBEsol": -0.03}, "initial-state_part_in_r²SCAN_eV": 0.08, "final-state_part_in_r²SCAN_eV": -0.09}], "in_r²SCAN": {"bader_charge_without_and_with_the_hole_e": [0.33, -0.13], "range_of_the_like_atoms'_initial-state_shifts_from_this_one_eV": [-0.12, 0.01], "correction_for_the_hole's_images_already_included_eV": 0.0}}, {"line": "Mo 3d5/2", "atom": "Mo12", "which_is": "surface Mo bonded to 10 Mo, and to C of the species", "atoms_like_it_with_itself": 1, "bond_lengths_ang": {"Mo": "2.65 to 3.17", "species C": [1.97]}, "height_over_the_clean_face's_outermost_heavy_atom_ang": 0.0, "binding_energy_eV": {"r²SCAN": 227.75, "RPBE": 227.73, "PBEsol": 227.72}, "shifts": [{"from": "the substrate's own line", "eV": {"r²SCAN": -0.15, "RPBE": -0.16, "PBEsol": -0.17}, "initial-state_part_in_r²SCAN_eV": -0.14, "final-state_part_in_r²SCAN_eV": -0.01}], "in_r²SCAN": {"bader_charge_without_and_with_the_hole_e": [0.3, -0.17], "correction_for_the_hole's_images_already_included_eV": 0.0}}], "agreement_of_the_functionals": {"shifts_whose_sign_they_agree_on": 10, "shifts_whose_sign_they_disagree_on": 0, "other_shifts_within_0.1_eV_of_zero_in_one_or_more": 2, "their_mean_span": "0.18 eV, or 10% of the shifts' mean size"}, "clean_face's_top_atoms'_binding_energies_in_r²SCAN_eV": ["Mo bonded to 10 Mo, 0.0 Å deep: 227.71", "Mo bonded to 14 Mo, 2.1 Å deep: 228.03"], "structure": {"about": "In Å, with z along the outward normal. The atoms with lines are numbered, and the rest of the species and the slab's nearest atoms follow.", "cell_ang": [[10.891, 0.0, 0.0], [-3.63, 10.268, 0.0], [0.0, 0.0, 22.0]], "atoms": ["Ru1 0.00 0.00 0.00", "O2 3.10 0.47 -0.30", "C3 0.54 5.17 -0.71", "C4 1.83 0.55 -0.70", "C5 0.90 -0.50 1.92", "C6 0.39 0.84 1.99", "C7 1.31 2.00 2.24", "O8 1.64 5.55 -0.19", "Mo9 1.29 -0.93 -2.19", "Mo10 -1.52 -0.95 -1.98", "Mo11 -0.58 -3.47 -2.06", "Mo12 -0.55 4.22 -2.04", "C -1.00 1.02 1.72", "C -1.66 2.36 1.70", "C -1.75 -0.15 1.39", "H 1.97 -0.62 1.94", "H 0.34 -1.33 2.32", "H 2.34 1.73 2.02", "H 1.05 2.88 1.64", "H 1.26 2.29 3.29", "H -1.01 3.15 1.33", "H -1.96 2.62 2.72", "H -2.56 2.34 1.09", "H -2.77 0.00 1.06", "H -1.58 -1.09 1.90", "C 0.09 -1.91 -0.66", "O 0.58 -3.07 -0.25", "Mo 3.04 1.75 -2.04", "Mo 1.17 6.88 -2.00", "Mo 0.37 1.73 -2.03", "Mo 2.13 -3.46 -1.93", "Mo 2.27 4.23 -2.00", "Mo 4.02 -0.88 -1.95", "Mo 0.34 -2.23 -4.26", "Mo 2.20 0.42 -4.27", "Mo -3.25 -3.48 -2.11", "Mo -4.19 -0.90 -2.08", "Mo 0.35 5.53 -4.21", "Mo -2.30 1.62 -2.01", "Mo -1.47 -4.79 -4.24", "Mo -2.38 -2.22 -4.22", "Mo -3.27 4.19 -2.10", "Mo -1.48 2.91 -4.25", "Mo -0.55 0.36 -4.19", "Mo 3.09 -2.20 -4.20", "Mo -2.37 5.50 -4.19", "Mo 1.26 2.97 -4.23", "Mo -3.26 0.36 -4.19", "Mo -2.31 -6.05 -2.10", "Mo -5.03 1.66 -2.10"]}, "run_times": ["the ground state of a slab in VASP, in PBEsol and then RPBE and then r²SCAN (87 atoms): 3,141 s on 16 vCPUs (AMD EPYC).", "a core hole of a slab in VASP, in PBEsol and then RPBE and then r²SCAN, 12 runs (87 atoms): 2,409 to 4,449 s each on 16 vCPUs (AMD EPYC, Intel Xeon)."]}